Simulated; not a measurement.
{"formula": "KZnSb", "space_group": "P6_3/mmc", "property": "electronic permittivity and Born charges", "method": {"name": "HSE06 perturbation theory, with the ions held, on the structure from r²SCAN+rVV10", "program": "dft", "known_error": "In our tests of HSE06 on 19 crystals without moments, the electronic permittivity was typically 2% from the measured one, and at worst 35% too low."}, "notes": ["The indices and the reflectance, at normal incidence, hold well below the gap and above the vibrations, and the polarisability is by Clausius and Mossotti's relation. A single permittivity is a mean over directions, and the single index and the reflectance follow from the mean electronic permittivity. The principal indices are listed lowest first, and the birefringence is their spread.", "Tensors have x along a and y in the plane of a and b, and a Born tensor is that of the atom at its site's listed position, with a row for each direction of the field.", "The structure's stability wasn't tested in HSE06.", "The values leave out spin–orbit coupling.", "The remaining notes are on the crystal's structure and ground state.", "Without spin–orbit coupling, a narrow gap in r²SCAN+rVV10 of a compound of Sb, Te, Hg or Tl can be too wide as well as too narrow.", "With spin–orbit coupling a gap in r²SCAN+rVV10 is usually too narrow, so it needn't be nearer the real one than the gap without."], "caution": "Some of these results are doubtful; see the notes after them.", "values": {"electronic_permittivity": 8.57, "refractive_index": 2.93, "principal_refractive_indices": [2.17, 3.24, 3.24], "birefringence": 1.071, "reflectance_below_the_gap": 0.241, "electronic_polarisability_Å3_per_formula_unit": 15.6, "electronic_permittivity_tensor": [[10.5, 0, 0], [0, 10.5, 0], [0, 0, 4.71]], "born_charges_e": [{"site": "K", "mean": 1.08, "tensor": [[0.95, 0, 0], [0, 0.95, 0], [0, 0, 1.34]]}, {"site": "Zn", "mean": 1.5, "tensor": [[2.24, 0, 0], [0, 2.24, 0], [0, 0, 0.02]]}, {"site": "Sb", "mean": -2.58, "tensor": [[-3.19, 0, 0], [0, -3.19, 0], [0, 0, -1.37]]}]}, "structure": {"cell": {"a": 4.507, "c": 10.37}, "sites": [["K", "2a", 0, 0, 0], ["Zn", "2c", "1/3", "2/3", 0.25], ["Sb", "2d", "1/3", "2/3", 0.75]], "relaxed_in": "r²SCAN+rVV10", "starting_structure": "a measured one from the Crystallography Open Database"}, "ground_state": {"method": "r²SCAN+rVV10", "program": "dft", "energy_above_hull_meV_per_atom": 0, "magnetic_order": "none"}, "notes_on_the_results": {"notes": ["The DFT code puts the error of ε∞ from its k-points at 0.34, or 4.0% of its mean, which is within the 5% that we allow.", "Where the gap without exact exchange is narrow or closed, as it is here, HSE06's electronic permittivity can be far off."]}, "run_times": {"this_property": ["HSE06 single point (6 atoms, 75 k-points): 11 s on 16 vCPUs (AMD EPYC).", "HSE06 DFPT permittivity and Born charges with their ground state (6 atoms, 75 k-points, 400-point k-mesh for the field's response in a reduced basis, 18-point k-mesh for the exact exchange in that response): 7.2 min on 32 vCPUs (AMD EPYC).", "Together these used 3.9 vCPU-hours."]}}